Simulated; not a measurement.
{"formula": "Fe2O2(TeO3)", "space_group": "P2_1/c", "property": "band gap", "method": {"name": "HSE06, without phonons or spin–orbit coupling, but for the values that name the coupling", "program": "dft", "known_error": "In our tests on 44 magnetic insulators of 3d metals, HSE06 missed the measured gap, mostly an edge of absorption, by 0.7 eV on average, and was usually too wide."}, "notes": ["HSE06's band edges were sought on its k-mesh, at points where the ground state's bands lie at or near their edges, and where its own levels pointed to a narrower gap. So a place that symmetry doesn't fix is usually taken from those bands, and is only rough.", "Excitations within a partly filled d shell can absorb light far below this gap.", "That is with the moments along c, and is only an estimate, since a magnet's band edges may be other states in the two methods.", "Coordinates of k are in the reciprocal axes of the conventional cell.", "The remaining notes are on the crystal's structure and ground state.", "r²SCAN+U can choose the wrong magnetic order, or give one to a crystal that really has none."], "values": {"band_gap_eV": 3.41, "gap_type": "indirect", "valence_top_at": "zone-boundary point k = (0.5, 0, 0)", "conduction_bottom_at": "zone-boundary point k = (0.5, 0.5, 0)", "least_direct_gap_eV": 3.56, "least_direct_gap_at": "near k = (0.37, 0.5, −0.39)", "band_gap_with_spin_orbit_eV": 3.4, "sizes_of_the_largest_moments_within_atomic_spheres_μB": {"Fe": 4.0, "O": 0.12}}, "structure": {"cell": {"a": 7.699, "b": 4.955, "c": 10.878, "beta": 103.07}, "sites": [["Fe", "4e", 0.0322, 0.0634, 0.3675], ["Fe", "4e", 0.1838, 0.04, 0.0928], ["Te", "4e", 0.3582, 0.5513, 0.3359], ["O", "4e", 0.0519, 0.7505, 0.4847], ["O", "4e", 0.0945, 0.625, 0.7308], ["O", "4e", 0.2321, 0.1056, 0.6851], ["O", "4e", 0.2594, 0.2078, 0.9362], ["O", "4e", 0.4233, 0.6293, 0.6576]], "relaxed_in": "r²SCAN+U (U = 2.5 eV on Fe)", "starting_structure": "a calculated one from the Materials Project"}, "ground_state": {"method": "r²SCAN+U", "program": "dft", "energy_above_hull_meV_per_atom": 1, "band_gap_eV": 2.45, "band_gap_with_spin_orbit_eV": 2.44, "magnetic_order": "antiferromagnetic"}, "notes_on_the_results": {"notes": ["The gap with spin–orbit coupling is HSE06's, less the 0.01 eV that the coupling takes from the gap in r²SCAN+U on this structure."]}, "run_times": {"this_property": ["HSE06 single point with band energies (32 atoms, 18 k-points, bands at 8 k-points, spin-polarised): 4.3 min on 16 vCPUs (AMD EPYC)."]}}